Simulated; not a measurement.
{"formula": "PdAu4In2", "space_group": "Cmmm", "property": "surface energy and work function", "of": {"face": "(0 1 0)", "terminations": ["4 Au, with PdIn2 at 2.17 Å beneath it as cut", "PdIn2, with 4 Au at 2.17 Å beneath it as cut"]}, "method": {"name": "r²SCAN on a slab", "program": "dft", "known_error": "In our r²SCAN tests, work functions were 0.2 eV too low on average and up to 0.7 (37 faces of 16 crystals), and five elements' mean surface energies within 21% of measurement; compounds' are untested."}, "notes": ["The surface stress is rough: in our test on one face of a metal, it went from 0.8 to 1.9 N/m with the mesh and the thickness.", "The cut breaks 25.7 Au–In (2.82 to 2.99 Å) and 12.8 Pd–Au (2.91 to 2.98 Å) bonds per nm², for the two new faces together.", "The slab's two sides differ, so its energy and stress are their means, and any pair of numbers is in the order of the terminations.", "The slab is bare and stoichiometric. A learned potential (PET-OMat) chose its cut and starting positions, from which r²SCAN relaxed it, with its middle held. A reconstruction may have been missed, and no other thickness was tried.", "The values leave out spin–orbit coupling."], "structure": {"cell": {"a": 7.721, "b": 8.688, "c": 4.032}, "sites": [["Pd", "2a", 0, 0, 0], ["Au", "4e", 0.25, 0.25, 0], ["Au", "4j", 0, 0.2531, 0.5], ["In", "4h", 0.2633, 0, 0.5]], "relaxed_in": "r²SCAN", "starting_structure": "a calculated one from the Alexandria database", "slab": {"atoms": 28, "thickness_A": 17.4, "surface_cell": {"a": 4.03, "b": 7.72, "gamma": 90.0}}}, "values": {"mean_surface_energy_J_per_m2": 0.88, "work_function_eV": [4.84, 4.22], "mean_tensile_surface_stress_averaged_over_directions_N_per_m": 0.8, "outer_atoms_move_out_from_slab_middle_A": [{"Au": {"least": -0.15, "greatest": 0.01}}, {"Pd": -0.15, "In": 0.08}]}, "ground_state": {"method": "r²SCAN", "program": "dft", "energy_above_hull_meV_per_atom": 19, "magnetic_order": "none"}, "notes_on_the_results": {"notes": ["Another cut of this face gives 0.86 J/m²."]}, "run_times": {"this_property": ["The learned potential PET-OMat, first guess at the structure, which DFT may not use (7 atoms): 10 s on 4 vCPUs (AMD EPYC).", "The learned potential PET-OMat, screening and relaxations of candidate slabs, 3 runs (at most 112 atoms): from 37 s (1 face) to 2.5 min (12 faces) on 16 vCPUs, summing to 4.0 min.", "r²SCAN relaxation in a fixed cell, 5 runs (cell with vacuum): from 43 s (21 atoms, 63 k-points, 5 steps) to 1.8 min (28 atoms, 45 k-points, 5 steps) on 16 vCPUs, summing to 6.3 min.", "r²SCAN single point, 10 runs: from 17 s (7 atoms, 1,470 k-points) to 91 s (56 atoms, 56 k-points, cell with vacuum) on 16 vCPUs (AMD EPYC), summing to 7.3 min.", "Together these used 4.7 vCPU-hours.", "These runs were for 5 cuts of its faces together."]}}